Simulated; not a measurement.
{"material": "AuPb₃ on GaAs(001)", "family": "metallic compounds on III–V and II–VI semiconductors", "design": {"semiconductor": "GaAs", "face": "(001)", "contact": "AuPb3"}, "name": "AuPb₃ on GaAs(001)", "semiconductor": "GaAs", "semiconductor_face": "(001)", "contact": "AuPb3", "contact_structure": "relaxed from COD 1510273", "contact_space_group": "I-42m", "spin": "none, so any magnetic order is left out", "terminating_element": null, "segregated_element": null, "method": "Periodic cells of alternating semiconductor and contact, each with two interfaces and its own orientation of the contact, which takes the strain. The learned potential PET-MAD chose each cell's endings and arrangement. Our DFT code then relaxed all but the semiconductor's middle in r²SCAN (PAW, 480 eV). A barrier joins r²SCAN's Fermi level to the bulk's HSE06 band edges through the electrostatic potential in that middle, with spin–orbit coupling in the valence edge. It and the interface energy are means of the cell's two interfaces. The interface energy is against the bulk semiconductor and the strained contact, whose strain energy is the learned potential's, at the chemical potentials given, which are in the middle of any range that is left free, and against the pure element for any added atoms. That with no reservoir has each cell at the potentials that favour it least, of those that the two crystals allow. A relaxation has settled once its forces are under 0.12 eV/Å and the next step promises under 0.03 eV, or once they are under 0.35 eV/Å and two steps have gained under 0.03 eV.", "check_against_measurements": {"summary": "This method failed its comparison with measurements on such contacts. Against 47 published barriers of cleanly laid contacts on III–V crystals, nearly all pure metals and two on an antimony-covered face, it was 0.30 eV off (root mean square), and 0.19 eV too low on average. The difference between two contacts on one crystal was 0.22 eV off, which is worse than the 0.17 eV of predicting none, though the difference between two semiconductors under one metal did beat that. These compounds, the ordered alloys and interface energies are unchecked. So these values are this method's, and aren't known to be a real contact's.", "properties": {}}, "notes": ["arsenic's chemical potential is against its layers as r²SCAN relaxed them, which lie much further apart than in grey arsenic", "every interface is clean and at 0 K; the search lets the outer 3 to 4 Å of each crystal mix, which for a reactive metal can take up most or all of the contact, as that may be only 11 Å thick", "the search is short and can miss the lowest arrangement, and the barriers have no image lowering or band bending", "the k-mesh is shifted to leave out the zone's centre, so states at a band's very edge aren't sampled; a negative barrier means that the Fermi level lies in the band, and its size is rough", "VASP supplied the band edges' small steps from the k-mesh to the true extrema, and the spin–orbit shift"], "caution": "Some of these results are doubtful; see the notes after them.", "electron_barrier_eV": 0.87, "hole_barrier_eV": 0.36, "hse06_band_gap_eV": 1.23, "interface_energy_J_per_m2": 0.58, "interface_energy_with_no_reservoir_J_per_m2": 0.73, "values_are": "means over the cells", "cells_without_a_result": 0, "barrier_standard_error_eV": 0.07, "barrier_standard_error_is": "from the 0.14 eV by which such a contact's cells usually scatter", "chemical_potentials_against_the_elements_eV": {"Ga": -0.45, "As": -0.45, "Au": -0.13, "Pb": -0.04}, "cells": [{"contact_face": "(101)", "contact_strains_percent": [4.5, -6.2], "area_angstrom2": 80.4, "formula": "As45Au9Ga40Pb32", "electron_barrier_eV": 0.93, "hole_barrier_eV": 0.3, "interface_energy_J_per_m2": 0.6, "k_mesh": [4, 4, 1], "largest_force_eV_per_angstrom": 0.042, "relaxation_settled": true, "thickest_mixed_layer_angstrom": 0.0, "contact_atoms": 41, "contact_atoms_over_3.6_angstrom_from_the_semiconductors": 31, "structure_from_the_learned_potential": {"lattice_angstrom": [[4.01, 8.019, 0.0], [-8.019, 4.01, 0.0], [-2.245, -3.612, 39.629]], "species": ["Pb", "Pb", "Pb", "Au", "Pb", "Pb", "Pb", "Pb", "Pb", "As", "As", "As", "As", "As", "Ga", "Ga", "Ga", "Ga", "Ga", "As", "As", "As", "As", "As", "Ga", "Ga", "Ga", "Ga", "Ga", "As", "As", "As", "As", "As", "Ga", "Ga", "Ga", "Ga", "Ga", "As", "As", "As", "As", "As", "Ga", "Ga", "Ga", "Ga", "Ga", "As", "As", "As", "As", "As", "Ga", "Ga", "Ga", "Ga", "Ga", "As", "As", "As", "As", "As", "Ga", "Ga", "Ga", "Ga", "Ga", "As", "As", "As", "As", "As", "Ga", "Ga", "Ga", "Ga", "Ga", "As", "As", "As", "As", "As", "Ga", "Ga", "Ga", "Ga", "Ga", "As", "As", "As", "As", "As", "Pb", "Pb", "Au", "Pb", "Pb", "Pb", "Pb", "Pb", "Pb", "Au", "Pb", "Pb", "Pb", "Au", "Au", "Pb", "Pb", "Pb", "Au", "Pb", "Pb", "Pb", "Pb", "Pb", "Pb", "Au", "Pb", "Pb", "Pb", "Au", "Au", "Pb"], "cartesian_positions_angstrom": [[1.265, 2.446, -16.112], [-2.319, 2.537, -16.08], [-2.027, 8.535, -14.823], [-5.913, 3.561, -14.903], [-0.057, 4.031, -13.283], [0.557, 7.999, -13.177], [3.808, 7.98, -13.156], [-4.665, 8.024, -13.187], [-3.626, 3.996, -13.259], [-4.024, 6.019, -11.408], [0.0, 2.033, -11.357], [0.05, 10.012, -11.372], [0.018, 6.012, -11.343], [-4.046, 9.97, -11.326], [-1.983, 9.986, -9.973], [-2.02, 6.065, -9.969], [-6.002, 5.978, -9.953], [-2.002, 2.018, -9.915], [1.995, 6.002, -9.887], [-6.016, 3.979, -8.536], [-2.001, 4.043, -8.53], [-6.012, 7.986, -8.508], [-2.0, 8.023, -8.504], [2.006, 8.025, -8.497], [-4.007, 4.01, -7.111], [-0.003, 4.008, -7.097], [-8.014, 4.001, -7.094], [-4.013, 8.013, -7.089], [0.006, 8.023, -7.081], [-4.01, 2.013, -5.672], [-4.01, 6.006, -5.672], [-4.009, 10.018, -5.669], [0.0, 2.0, -5.674], [0.001, 6.011, -5.67], [2.005, 6.015, -4.253], [-2.005, 2.005, -4.253], [-2.005, 6.015, -4.253], [-2.005, 10.024, -4.253], [-6.015, 6.015, -4.253], [2.005, 8.019, -2.835], [-2.005, 4.01, -2.835], [-2.005, 8.019, -2.835], [-6.015, 4.01, -2.835], [2.005, 4.01, -2.835], [-4.01, 8.019, -1.418], [4.01, 8.019, -1.418], [0.0, 4.01, -1.418], [0.0, 8.019, -1.418], [-4.01, 4.01, -1.418], [-4.01, 10.024, 0.0], [0.0, 2.005, 0.0], [0.0, 6.015, 0.0], [-4.01, 2.005, 0.0], [-4.01, 6.015, 0.0], [-2.005, 6.015, 1.418], [-2.005, 10.024, 1.418], [-6.015, 6.015, 1.418], [2.005, 6.015, 1.418], [-2.005, 2.005, 1.418], [-2.005, 8.019, 2.835], [-6.015, 4.01, 2.835], [2.005, 4.01, 2.835], [2.005, 8.019, 2.835], [-2.005, 4.01, 2.835], [0.0, 4.01, 4.253], [0.0, 8.019, 4.253], [-4.01, 4.01, 4.253], [-4.01, 8.019, 4.253], [0.0, 0.0, 4.253], [-0.009, 6.016, 5.676], [-4.004, 2.004, 5.673], [-4.009, 6.012, 5.666], [-4.011, 10.024, 5.664], [-0.004, 2.006, 5.671], [-6.014, 6.007, 7.083], [-2.006, 10.014, 7.084], [2.005, 6.027, 7.086], [-2.02, 6.016, 7.107], [-2.001, 2.014, 7.108], [-6.028, 3.996, 8.486], [-5.972, 8.02, 8.494], [1.972, 8.019, 8.513], [-2.054, 8.023, 8.537], [-1.972, 4.024, 8.538], [-4.027, 12.008, 9.905], [0.088, 4.071, 9.933], [-4.024, 4.015, 9.895], [-0.054, 8.015, 9.938], [-4.038, 8.084, 10.025], [0.062, 2.005, 11.267], [-0.061, 10.031, 11.312], [-4.017, 5.99, 11.37], [0.156, 6.056, 11.417], [-4.152, 10.11, 11.463], [-1.919, 5.064, 12.933], [-1.986, 1.822, 13.098], [1.999, 6.578, 13.146], [-6.035, 5.556, 13.199], [-2.054, 10.296, 13.239], [1.139, 4.355, 14.899], [-0.06, 7.807, 14.841], [-3.486, 7.579, 14.843], [-3.672, 3.474, 15.774], [-1.511, 5.495, 15.855], [-6.154, 5.356, 16.744], [3.116, 7.162, 15.852], [-2.194, 9.683, 17.333], [1.015, 8.994, 17.33], [-5.097, 8.363, 17.273], [-0.869, 3.058, 17.548], [0.659, 6.126, 18.06], [-3.073, 6.336, 18.185], [-6.749, 3.987, 19.261], [-3.916, 3.204, 19.39], [-6.283, 6.934, 19.805], [2.499, 8.602, 20.025], [-4.127, 9.533, 20.187], [-0.92, 8.184, 20.357], [-1.225, 4.273, 21.005], [1.167, 6.136, 21.228], [-3.622, 6.504, 22.034], [-6.231, 4.094, 22.161], [-3.548, 2.097, 22.963], [-0.644, 1.744, 22.588], [-2.495, 9.23, 22.766], [1.372, 3.771, 23.123]]}, "structure_relaxed_in_r2scan": {"lattice_angstrom": [[4.01, 8.019, 0.0], [-8.019, 4.01, 0.0], [-2.136, -3.549, 39.576]], "species": ["Pb", "Pb", "Pb", "Au", "Pb", "Pb", "Pb", "Pb", "Pb", "As", "As", "As", "As", "As", "Ga", "Ga", "Ga", "Ga", "Ga", "As", "As", "As", "As", "As", "Ga", "Ga", "Ga", "Ga", "Ga", "As", "As", "As", "As", "As", "Ga", "Ga", "Ga", "Ga", "Ga", "As", "As", "As", "As", "As", "Ga", "Ga", "Ga", "Ga", "Ga", "As", "As", "As", "As", "As", "Ga", "Ga", "Ga", "Ga", "Ga", "As", "As", "As", "As", "As", "Ga", "Ga", "Ga", "Ga", "Ga", "As", "As", "As", "As", "As", "Ga", "Ga", "Ga", "Ga", "Ga", "As", "As", "As", "As", "As", "Ga", "Ga", "Ga", "Ga", "Ga", "As", "As", "As", "As", "As", "Pb", "Pb", "Au", "Pb", "Pb", "Pb", "Pb", "Pb", "Pb", "Au", "Pb", "Pb", "Pb", "Au", "Au", "Pb", "Pb", "Pb", "Au", "Pb", "Pb", "Pb", "Pb", "Pb", "Pb", "Au", "Pb", "Pb", "Pb", "Au", "Au", "Pb"], "cartesian_positions_angstrom": [[1.162, 2.294, -16.227], [-2.54, 2.314, -16.079], [-1.99, 8.562, -14.778], [-5.949, 3.577, -14.899], [0.049, 4.06, -13.231], [0.608, 8.008, -13.145], [3.878, 7.972, -13.072], [-4.658, 8.044, -13.204], [-3.655, 4.022, -13.231], [-4.032, 6.05, -11.391], [0.004, 2.059, -11.32], [0.031, 10.029, -11.355], [0.026, 6.029, -11.312], [-4.031, 9.937, -11.281], [-1.977, 9.982, -9.946], [-2.026, 6.077, -9.963], [-5.993, 5.986, -9.934], [-2.015, 2.033, -9.915], [2.004, 6.014, -9.874], [-6.015, 3.981, -8.525], [-2.005, 4.054, -8.527], [-6.014, 7.996, -8.494], [-1.997, 8.022, -8.481], [2.01, 8.039, -8.49], [-4.007, 4.013, -7.104], [-0.005, 4.012, -7.093], [-8.011, 4.009, -7.088], [-4.014, 8.017, -7.078], [0.011, 8.023, -7.074], [-4.009, 2.014, -5.671], [-4.01, 6.009, -5.669], [-4.009, 10.024, -5.668], [-0.001, 2.005, -5.672], [0.002, 6.013, -5.668], [2.005, 6.015, -4.253], [-2.005, 2.005, -4.253], [-2.005, 6.015, -4.253], [-2.005, 10.024, -4.253], [-6.015, 6.015, -4.253], [2.005, 8.019, -2.835], [-2.005, 4.01, -2.835], [-2.005, 8.019, -2.835], [-6.015, 4.01, -2.835], [2.005, 4.01, -2.835], [-4.01, 8.019, -1.418], [4.01, 8.019, -1.418], [0.0, 4.01, -1.418], [0.0, 8.019, -1.418], [-4.01, 4.01, -1.418], [-4.01, 10.024, 0.0], [0.0, 2.005, 0.0], [0.0, 6.015, 0.0], [-4.01, 2.005, 0.0], [-4.01, 6.015, 0.0], [-2.005, 6.015, 1.418], [-2.005, 10.024, 1.418], [-6.015, 6.015, 1.418], [2.005, 6.015, 1.418], [-2.005, 2.005, 1.418], [-2.005, 8.019, 2.835], [-6.015, 4.01, 2.835], [2.005, 4.01, 2.835], [2.005, 8.019, 2.835], [-2.005, 4.01, 2.835], [0.0, 4.01, 4.253], [0.0, 8.019, 4.253], [-4.01, 4.01, 4.253], [-4.01, 8.019, 4.253], [0.0, 0.0, 4.253], [-0.001, 6.015, 5.675], [-3.995, 2.004, 5.673], [-3.998, 6.01, 5.666], [-3.999, 10.023, 5.667], [0.005, 2.006, 5.669], [-6.003, 5.998, 7.075], [-1.991, 10.008, 7.083], [2.014, 6.021, 7.081], [-2.006, 6.01, 7.103], [-1.989, 2.013, 7.102], [-6.012, 3.992, 8.482], [-5.954, 8.01, 8.481], [1.987, 8.018, 8.503], [-2.023, 8.015, 8.528], [-1.956, 4.017, 8.533], [-4.014, 11.988, 9.898], [0.11, 4.053, 9.925], [-4.004, 4.001, 9.893], [-0.024, 8.011, 9.941], [-4.009, 8.076, 9.992], [0.075, 1.987, 11.251], [-0.028, 10.025, 11.309], [-3.997, 5.991, 11.332], [0.207, 6.037, 11.396], [-4.1, 10.074, 11.417], [-1.905, 5.083, 12.882], [-1.945, 1.912, 13.104], [2.062, 6.402, 13.147], [-6.003, 5.537, 13.167], [-2.04, 10.295, 13.222], [1.03, 4.335, 14.944], [-0.033, 7.73, 14.703], [-3.669, 7.569, 14.869], [-3.693, 3.517, 15.74], [-1.585, 5.547, 15.792], [-6.074, 5.446, 16.837], [3.163, 7.083, 15.822], [-2.151, 9.602, 17.281], [1.065, 8.947, 17.201], [-5.202, 8.398, 17.343], [-0.933, 3.033, 17.442], [0.547, 6.176, 18.003], [-3.076, 6.422, 18.172], [-6.81, 3.934, 19.225], [-3.934, 3.358, 19.221], [-6.522, 6.968, 19.858], [2.44, 8.565, 20.008], [-4.199, 9.516, 20.037], [-0.886, 8.362, 20.358], [-1.412, 4.281, 21.182], [1.084, 6.095, 21.094], [-3.741, 6.629, 21.985], [-6.14, 4.081, 22.149], [-3.524, 1.993, 23.461], [-0.708, 1.688, 22.555], [-2.406, 9.275, 22.722], [1.249, 3.755, 23.208]]}}, {"contact_face": "(110)", "contact_strains_percent": [-0.8, -5.1], "area_angstrom2": 48.2, "formula": "As24Au8Ga23Pb23", "electron_barrier_eV": 0.87, "hole_barrier_eV": 0.36, "interface_energy_J_per_m2": 0.55, "rough_electron_barriers_at_the_semiconductors_upper_and_lower_faces_from_the_field_in_its_middle_eV": [0.81, 0.92], "k_mesh": [6, 4, 1], "largest_force_eV_per_angstrom": 0.056, "relaxation_settled": true, "thickest_mixed_layer_angstrom": 0.0, "contact_atoms": 31, "contact_atoms_over_3.6_angstrom_from_the_semiconductors": 22, "structure_from_the_learned_potential": {"lattice_angstrom": [[4.01, 4.01, 0.0], [-8.019, 4.01, 0.0], [0.701, 1.292, 40.618]], "species": ["Pb", "Pb", "Au", "Au", "Pb", "Pb", "Pb", "Pb", "As", "As", "As", "Ga", "Ga", "Ga", "As", "As", "As", "Ga", "Ga", "Ga", "As", "As", "As", "Ga", "Ga", "Ga", "As", "As", "As", "Ga", "Ga", "Ga", "As", "As", "As", "Ga", "Ga", "Ga", "As", "As", "As", "Ga", "Ga", "Ga", "As", "As", "As", "Ga", "Ga", "Ga", "As", "As", "As", "Ga", "Ga", "Pb", "Au", "Au", "Pb", "Pb", "Pb", "Pb", "Pb", "Pb", "Au", "Au", "Pb", "Pb", "Pb", "Pb", "Pb", "Pb", "Au", "Au", "Pb", "Pb", "Pb", "Pb"], "cartesian_positions_angstrom": [[-2.568, 6.391, -16.447], [-2.993, 2.857, -16.752], [-0.427, 4.325, -16.404], [-5.08, 4.94, -15.813], [2.15, 3.622, -15.013], [-3.89, 4.055, -13.198], [-0.593, 4.012, -13.252], [-7.341, 4.04, -13.149], [0.001, 2.03, -11.39], [-0.034, 5.985, -11.377], [-3.99, 6.061, -11.328], [-2.01, 1.939, -9.97], [1.994, 2.06, -9.942], [-2.003, 6.003, -9.907], [-2.002, 3.97, -8.532], [-6.013, 4.029, -8.53], [2.005, 4.012, -8.48], [-4.008, 4.01, -7.107], [-0.016, 4.003, -7.087], [-8.001, 4.013, -7.087], [-4.004, 6.009, -5.674], [0.001, 2.003, -5.663], [-4.015, 2.006, -5.675], [-2.005, 2.005, -4.253], [-2.005, 6.015, -4.253], [-6.015, 6.015, -4.253], [-2.005, 4.01, -2.835], [-6.015, 4.01, -2.835], [2.005, 4.01, -2.835], [0.0, 0.0, -1.418], [0.0, 4.01, -1.418], [-4.01, 4.01, -1.418], [0.0, 2.005, 0.0], [0.0, 6.015, 0.0], [-4.01, 6.015, 0.0], [-2.005, 6.015, 1.418], [2.005, 2.005, 1.418], [-2.005, 2.005, 1.418], [-6.015, 4.01, 2.835], [2.005, 4.01, 2.835], [-2.005, 4.01, 2.835], [0.0, 4.01, 4.253], [-4.01, 4.01, 4.253], [0.0, 0.0, 4.253], [-0.027, 6.018, 5.675], [-3.997, 6.009, 5.674], [0.013, 2.002, 5.674], [-2.017, 2.022, 7.052], [-5.989, 5.956, 7.094], [-2.019, 6.009, 7.14], [1.991, 4.011, 8.423], [-2.053, 3.979, 8.566], [-6.001, 3.992, 8.583], [0.031, 4.148, 9.826], [-4.033, 3.934, 10.081], [-0.089, 0.39, 10.378], [0.061, 5.85, 11.657], [-4.199, 5.857, 11.826], [-2.089, 3.906, 12.688], [-5.987, 3.627, 12.935], [1.098, 2.958, 12.407], [-0.786, 0.904, 14.409], [-4.063, 1.838, 14.867], [-3.914, 5.491, 15.125], [-1.701, 3.472, 15.693], [-6.359, 3.92, 15.991], [1.087, 2.818, 16.574], [-1.593, 5.485, 17.938], [-2.34, 2.153, 18.237], [-8.026, 3.92, 18.519], [-4.766, 4.685, 18.648], [0.647, 3.151, 19.933], [-2.194, 3.895, 20.704], [-6.67, 4.558, 21.217], [-4.678, 2.328, 21.326], [-4.128, 6.025, 21.771], [-1.521, 1.213, 21.933], [0.894, 2.73, 23.712]]}, "structure_relaxed_in_r2scan": {"lattice_angstrom": [[4.01, 4.01, 0.0], [-8.019, 4.01, 0.0], [0.661, 1.319, 40.581]], "species": ["Pb", "Pb", "Au", "Au", "Pb", "Pb", "Pb", "Pb", "As", "As", "As", "Ga", "Ga", "Ga", "As", "As", "As", "Ga", "Ga", "Ga", "As", "As", "As", "Ga", "Ga", "Ga", "As", "As", "As", "Ga", "Ga", "Ga", "As", "As", "As", "Ga", "Ga", "Ga", "As", "As", "As", "Ga", "Ga", "Ga", "As", "As", "As", "Ga", "Ga", "Ga", "As", "As", "As", "Ga", "Ga", "Pb", "Au", "Au", "Pb", "Pb", "Pb", "Pb", "Pb", "Pb", "Au", "Au", "Pb", "Pb", "Pb", "Pb", "Pb", "Pb", "Au", "Au", "Pb", "Pb", "Pb", "Pb"], "cartesian_positions_angstrom": [[-2.555, 6.378, -16.376], [-2.937, 2.853, -16.672], [-0.388, 4.365, -16.488], [-5.053, 4.923, -15.833], [2.113, 3.586, -15.005], [-3.912, 4.055, -13.169], [-0.617, 4.002, -13.214], [-7.331, 4.07, -13.127], [-0.004, 2.044, -11.347], [-0.019, 5.978, -11.359], [-4.004, 6.082, -11.317], [-2.012, 1.945, -9.952], [1.994, 2.058, -9.931], [-2.006, 6.009, -9.919], [-2.004, 3.978, -8.529], [-6.014, 4.028, -8.524], [2.005, 4.011, -8.468], [-4.007, 4.009, -7.106], [-0.018, 4.003, -7.085], [-8.002, 4.012, -7.084], [-4.006, 6.011, -5.673], [0.001, 2.003, -5.662], [-4.016, 2.006, -5.675], [-2.005, 2.005, -4.253], [-2.005, 6.015, -4.253], [-6.015, 6.015, -4.253], [-2.005, 4.01, -2.835], [-6.015, 4.01, -2.835], [2.005, 4.01, -2.835], [0.0, 0.0, -1.418], [0.0, 4.01, -1.418], [-4.01, 4.01, -1.418], [0.0, 2.005, 0.0], [0.0, 6.015, 0.0], [-4.01, 6.015, 0.0], [-2.005, 6.015, 1.418], [2.005, 2.005, 1.418], [-2.005, 2.005, 1.418], [-6.015, 4.01, 2.835], [2.005, 4.01, 2.835], [-2.005, 4.01, 2.835], [0.0, 4.01, 4.253], [-4.01, 4.01, 4.253], [0.0, 0.0, 4.253], [-0.034, 6.018, 5.672], [-3.991, 6.009, 5.668], [0.008, 2.002, 5.672], [-2.025, 2.014, 7.052], [-5.986, 5.939, 7.08], [-2.021, 6.005, 7.144], [1.987, 3.988, 8.4], [-2.056, 3.972, 8.564], [-6.01, 3.994, 8.57], [0.039, 4.097, 9.823], [-4.046, 3.922, 10.063], [-0.126, 0.468, 10.35], [0.057, 5.812, 11.644], [-4.241, 5.878, 11.789], [-2.141, 3.911, 12.681], [-5.988, 3.638, 12.809], [1.131, 3.008, 12.533], [-0.748, 0.922, 14.453], [-4.062, 1.824, 14.84], [-3.924, 5.53, 15.066], [-1.746, 3.493, 15.684], [-6.336, 3.957, 15.963], [1.05, 2.874, 16.598], [-1.595, 5.468, 17.906], [-2.296, 2.155, 18.255], [-8.011, 3.917, 18.558], [-4.787, 4.679, 18.612], [0.677, 3.133, 19.913], [-2.124, 3.883, 20.778], [-6.676, 4.517, 21.282], [-4.664, 2.363, 21.227], [-4.125, 5.964, 21.739], [-1.536, 1.202, 21.915], [0.914, 2.731, 23.676]]}}, {"contact_face": "(101)", "contact_strains_percent": [4.5, -6.2], "area_angstrom2": 80.4, "formula": "As45Au8Ga40Pb30", "electron_barrier_eV": 0.94, "hole_barrier_eV": 0.29, "interface_energy_J_per_m2": 0.6, "k_mesh": [4, 4, 1], "largest_force_eV_per_angstrom": 0.068, "relaxation_settled": true, "thickest_mixed_layer_angstrom": 0.0, "contact_atoms": 38, "contact_atoms_over_3.6_angstrom_from_the_semiconductors": 28, "structure_from_the_learned_potential": {"lattice_angstrom": [[4.01, 8.019, 0.0], [-8.019, 4.01, 0.0], [4.588, 2.453, 38.777]], "species": ["Pb", "Pb", "Pb", "Au", "Pb", "Pb", "Pb", "Pb", "Pb", "Pb", "As", "As", "As", "As", "As", "Ga", "Ga", "Ga", "Ga", "Ga", "As", "As", "As", "As", "As", "Ga", "Ga", "Ga", "Ga", "Ga", "As", "As", "As", "As", "As", "Ga", "Ga", "Ga", "Ga", "Ga", "As", "As", "As", "As", "As", "Ga", "Ga", "Ga", "Ga", "Ga", "As", "As", "As", "As", "As", "Ga", "Ga", "Ga", "Ga", "Ga", "As", "As", "As", "As", "As", "Ga", "Ga", "Ga", "Ga", "Ga", "As", "As", "As", "As", "As", "Ga", "Ga", "Ga", "Ga", "Ga", "As", "As", "As", "As", "As", "Ga", "Ga", "Ga", "Ga", "Ga", "As", "As", "As", "As", "As", "Pb", "Pb", "Pb", "Pb", "Pb", "Au", "Pb", "Pb", "Pb", "Au", "Au", "Pb", "Pb", "Pb", "Au", "Pb", "Pb", "Pb", "Pb", "Pb", "Pb", "Au", "Pb", "Pb", "Pb", "Au", "Au", "Pb"], "cartesian_positions_angstrom": [[-4.549, 10.122, -16.295], [-4.926, 6.54, -16.323], [-1.777, 6.28, -15.54], [-1.786, 3.478, -15.0], [1.777, 8.706, -14.79], [-4.236, 3.97, -13.342], [0.506, 3.959, -13.264], [-7.536, 3.967, -13.242], [-4.002, 8.026, -13.201], [-0.641, 8.045, -12.998], [0.042, 1.978, -11.394], [-0.007, 5.939, -11.382], [-4.006, 5.95, -11.383], [-4.051, 2.089, -11.306], [-4.001, 10.051, -11.332], [-1.986, 1.988, -9.969], [-2.007, 5.952, -9.95], [-6.003, 6.004, -9.939], [1.989, 6.06, -9.95], [-2.024, 10.044, -9.875], [-2.005, 7.988, -8.529], [-6.002, 8.033, -8.539], [2.002, 8.033, -8.506], [-1.998, 3.977, -8.509], [-6.018, 4.027, -8.473], [-4.007, 8.015, -7.105], [0.018, 4.009, -7.106], [-0.012, 8.014, -7.098], [-4.004, 4.0, -7.081], [-0.004, 0.008, -7.075], [-4.011, 1.995, -5.667], [-4.008, 6.013, -5.671], [-4.01, 10.02, -5.672], [-0.001, 2.013, -5.665], [0.002, 6.009, -5.674], [2.005, 6.015, -4.253], [-2.005, 2.005, -4.253], [-2.005, 6.015, -4.253], [-2.005, 10.024, -4.253], [-6.015, 6.015, -4.253], [2.005, 8.019, -2.835], [-2.005, 4.01, -2.835], [-2.005, 8.019, -2.835], [-6.015, 4.01, -2.835], [2.005, 4.01, -2.835], [-4.01, 8.019, -1.418], [4.01, 8.019, -1.418], [0.0, 4.01, -1.418], [0.0, 8.019, -1.418], [-4.01, 4.01, -1.418], [-4.01, 10.024, 0.0], [0.0, 2.005, 0.0], [0.0, 6.015, 0.0], [-4.01, 2.005, 0.0], [-4.01, 6.015, 0.0], [-2.005, 6.015, 1.418], [-2.005, 10.024, 1.418], [-6.015, 6.015, 1.418], [2.005, 6.015, 1.418], [-2.005, 2.005, 1.418], [-2.005, 8.019, 2.835], [-6.015, 4.01, 2.835], [2.005, 4.01, 2.835], [2.005, 8.019, 2.835], [-2.005, 4.01, 2.835], [0.0, 4.01, 4.253], [0.0, 8.019, 4.253], [-4.01, 4.01, 4.253], [-4.01, 8.019, 4.253], [0.0, 0.0, 4.253], [-0.005, 6.014, 5.67], [-4.016, 2.005, 5.672], [-4.003, 6.014, 5.67], [-4.01, 10.025, 5.668], [0.001, 2.005, 5.668], [2.002, 6.017, 7.083], [-6.01, 6.012, 7.084], [-2.006, 2.014, 7.084], [-2.004, 6.019, 7.104], [-2.012, 10.031, 7.101], [-5.984, 8.019, 8.501], [1.974, 8.022, 8.497], [-6.034, 4.018, 8.512], [-1.995, 4.008, 8.511], [-2.017, 8.026, 8.531], [0.042, 4.011, 9.908], [3.962, 8.018, 9.915], [-4.016, 4.012, 9.917], [-0.014, 8.052, 9.953], [-4.012, 8.023, 9.982], [-0.028, 2.006, 11.32], [0.032, 6.013, 11.33], [-3.984, 5.986, 11.371], [-4.012, 2.039, 11.369], [-3.994, 10.054, 11.382], [-6.049, 5.454, 13.111], [-1.982, 2.455, 13.2], [-1.948, 5.705, 13.221], [2.002, 6.066, 13.235], [-1.992, 10.305, 13.281], [1.701, 8.271, 14.939], [-6.055, 7.71, 15.363], [-3.894, 4.855, 15.8], [-2.02, 7.883, 15.741], [-0.815, 4.103, 16.318], [-1.792, 10.727, 16.531], [-7.797, 5.003, 16.417], [-2.926, 2.083, 17.145], [0.696, 6.574, 17.092], [-4.284, 6.998, 17.724], [-4.08, 9.885, 18.132], [0.914, 3.432, 18.822], [-5.438, 4.391, 19.074], [-2.136, 5.171, 18.837], [-1.14, 8.51, 19.18], [-1.033, 0.761, 19.736], [-3.264, 2.647, 20.217], [1.273, 6.212, 21.208], [-4.353, 7.509, 20.824], [-3.097, 10.582, 21.648], [-6.664, 5.576, 21.637], [-1.703, 6.54, 21.574], [-0.819, 3.656, 21.782]]}, "structure_relaxed_in_r2scan": {"lattice_angstrom": [[4.01, 8.019, 0.0], [-8.019, 4.01, 0.0], [4.626, 2.384, 38.753]], "species": ["Pb", "Pb", "Pb", "Au", "Pb", "Pb", "Pb", "Pb", "Pb", "Pb", "As", "As", "As", "As", "As", "Ga", "Ga", "Ga", "Ga", "Ga", "As", "As", "As", "As", "As", "Ga", "Ga", "Ga", "Ga", "Ga", "As", "As", "As", "As", "As", "Ga", "Ga", "Ga", "Ga", "Ga", "As", "As", "As", "As", "As", "Ga", "Ga", "Ga", "Ga", "Ga", "As", "As", "As", "As", "As", "Ga", "Ga", "Ga", "Ga", "Ga", "As", "As", "As", "As", "As", "Ga", "Ga", "Ga", "Ga", "Ga", "As", "As", "As", "As", "As", "Ga", "Ga", "Ga", "Ga", "Ga", "As", "As", "As", "As", "As", "Ga", "Ga", "Ga", "Ga", "Ga", "As", "As", "As", "As", "As", "Pb", "Pb", "Pb", "Pb", "Pb", "Au", "Pb", "Pb", "Pb", "Au", "Au", "Pb", "Pb", "Pb", "Au", "Pb", "Pb", "Pb", "Pb", "Pb", "Pb", "Au", "Pb", "Pb", "Pb", "Au", "Au", "Pb"], "cartesian_positions_angstrom": [[-4.468, 10.12, -16.294], [-4.924, 6.499, -16.346], [-1.739, 6.255, -15.556], [-1.738, 3.452, -15.042], [1.762, 8.72, -14.685], [-4.197, 3.97, -13.342], [0.546, 3.955, -13.245], [-7.529, 3.974, -13.208], [-4.02, 8.034, -13.154], [-0.69, 8.052, -12.954], [0.02, 1.991, -11.375], [-0.017, 5.935, -11.368], [-3.999, 5.942, -11.366], [-4.05, 2.096, -11.289], [-4.024, 10.06, -11.304], [-1.991, 1.991, -9.954], [-2.008, 5.947, -9.939], [-6.012, 6.009, -9.948], [1.969, 6.063, -9.937], [-2.034, 10.044, -9.879], [-2.006, 7.988, -8.53], [-6.009, 8.033, -8.538], [1.995, 8.036, -8.495], [-2.003, 3.977, -8.493], [-6.025, 4.031, -8.476], [-4.01, 8.015, -7.107], [0.018, 4.006, -7.099], [-0.018, 8.018, -7.091], [-4.012, 4.002, -7.079], [-0.008, 0.006, -7.075], [-4.013, 1.998, -5.665], [-4.009, 6.016, -5.672], [-4.011, 10.018, -5.674], [-0.002, 2.011, -5.664], [0.001, 6.011, -5.673], [2.005, 6.015, -4.253], [-2.005, 2.005, -4.253], [-2.005, 6.015, -4.253], [-2.005, 10.024, -4.253], [-6.015, 6.015, -4.253], [2.005, 8.019, -2.835], [-2.005, 4.01, -2.835], [-2.005, 8.019, -2.835], [-6.015, 4.01, -2.835], [2.005, 4.01, -2.835], [-4.01, 8.019, -1.418], [4.01, 8.019, -1.418], [0.0, 4.01, -1.418], [0.0, 8.019, -1.418], [-4.01, 4.01, -1.418], [-4.01, 10.024, 0.0], [0.0, 2.005, 0.0], [0.0, 6.015, 0.0], [-4.01, 2.005, 0.0], [-4.01, 6.015, 0.0], [-2.005, 6.015, 1.418], [-2.005, 10.024, 1.418], [-6.015, 6.015, 1.418], [2.005, 6.015, 1.418], [-2.005, 2.005, 1.418], [-2.005, 8.019, 2.835], [-6.015, 4.01, 2.835], [2.005, 4.01, 2.835], [2.005, 8.019, 2.835], [-2.005, 4.01, 2.835], [0.0, 4.01, 4.253], [0.0, 8.019, 4.253], [-4.01, 4.01, 4.253], [-4.01, 8.019, 4.253], [0.0, 0.0, 4.253], [-0.006, 6.014, 5.669], [-4.016, 2.006, 5.672], [-4.006, 6.015, 5.671], [-4.009, 10.025, 5.67], [-0.0, 2.006, 5.669], [2.001, 6.017, 7.079], [-6.013, 6.008, 7.084], [-2.007, 2.014, 7.084], [-2.003, 6.016, 7.098], [-2.01, 10.03, 7.099], [-5.992, 8.022, 8.493], [1.975, 8.02, 8.49], [-6.032, 4.018, 8.512], [-1.992, 4.01, 8.511], [-2.015, 8.023, 8.521], [0.042, 4.009, 9.915], [3.962, 8.016, 9.913], [-4.01, 4.013, 9.917], [-0.011, 8.043, 9.943], [-4.017, 8.021, 9.955], [-0.041, 2.002, 11.31], [0.037, 6.011, 11.321], [-3.979, 6.005, 11.348], [-4.005, 2.027, 11.339], [-3.982, 10.044, 11.343], [-6.047, 5.464, 13.075], [-2.001, 2.465, 13.191], [-1.944, 5.762, 13.217], [2.033, 6.094, 13.21], [-1.986, 10.282, 13.242], [1.613, 8.284, 14.901], [-6.074, 7.76, 15.387], [-3.957, 4.847, 15.784], [-2.028, 8.006, 15.736], [-0.904, 4.099, 16.262], [-1.887, 10.771, 16.611], [-7.828, 5.0, 16.282], [-2.963, 2.058, 17.161], [0.673, 6.563, 17.046], [-4.317, 6.95, 17.762], [-4.265, 9.874, 18.093], [0.895, 3.374, 18.809], [-5.421, 4.358, 19.136], [-2.165, 5.206, 18.791], [-1.183, 8.507, 19.159], [-0.992, 0.748, 19.717], [-3.196, 2.633, 20.217], [1.314, 6.171, 21.131], [-4.346, 7.52, 20.96], [-3.026, 10.577, 21.68], [-6.567, 5.525, 21.722], [-1.688, 6.459, 21.55], [-0.617, 3.642, 21.899]]}}, {"contact_face": "(100)", "contact_strains_percent": [-5.1, -6.5], "area_angstrom2": 64.3, "formula": "As28Au11Ga28Pb29", "electron_barrier_eV": 0.73, "hole_barrier_eV": 0.49, "interface_energy_J_per_m2": 0.58, "rough_electron_barriers_at_the_semiconductors_upper_and_lower_faces_from_the_field_in_its_middle_eV": [0.79, 0.68], "k_mesh": [6, 2, 1], "largest_force_eV_per_angstrom": 0.067, "relaxation_settled": true, "thickest_mixed_layer_angstrom": 0.0, "contact_atoms": 40, "contact_atoms_over_3.6_angstrom_from_the_semiconductors": 28, "structure_from_the_learned_potential": {"lattice_angstrom": [[-4.01, 4.01, 0.0], [-8.019, -8.019, 0.0], [3.591, 0.986, 37.483]], "species": ["Pb", "Pb", "Pb", "Au", "Au", "Pb", "Pb", "Pb", "Pb", "Ga", "Ga", "As", "As", "As", "As", "Ga", "Ga", "Ga", "Ga", "As", "As", "As", "As", "Ga", "Ga", "Ga", "Ga", "As", "As", "As", "As", "Ga", "Ga", "Ga", "Ga", "As", "As", "As", "As", "Ga", "Ga", "Ga", "Ga", "As", "As", "As", "As", "Ga", "Ga", "Ga", "Ga", "As", "As", "As", "As", "Ga", "Ga", "Ga", "Ga", "As", "As", "As", "As", "Ga", "Ga", "Pb", "Pb", "Au", "Au", "Au", "Pb", "Pb", "Pb", "Pb", "Pb", "Pb", "Au", "Au", "Pb", "Pb", "Pb", "Pb", "Pb", "Au", "Pb", "Pb", "Au", "Pb", "Pb", "Pb", "Pb", "Pb", "Au", "Au", "Pb", "Pb"], "cartesian_positions_angstrom": [[-1.878, -0.403, -13.902], [-7.972, -0.61, -13.403], [-7.381, -4.122, -13.124], [-9.994, -5.439, -12.544], [-3.609, -1.967, -11.966], [-4.486, 0.98, -11.994], [-7.949, -7.315, -11.561], [-6.108, -2.03, -10.437], [-9.419, -1.98, -10.352], [-2.307, 2.029, -10.04], [-2.286, -1.998, -9.864], [-2.021, 0.047, -8.575], [-10.001, -4.055, -8.557], [-6.036, 0.018, -8.504], [-5.992, -4.016, -8.502], [-12.016, -3.995, -7.127], [-8.014, -4.066, -7.098], [-4.018, 0.022, -7.093], [-4.018, -4.004, -7.061], [-8.022, -2.03, -5.684], [-4.008, -1.988, -5.669], [-4.01, 2.023, -5.686], [-8.017, -6.038, -5.666], [-6.015, -6.015, -4.253], [-6.015, -2.005, -4.253], [-6.015, 2.005, -4.253], [-2.005, 2.005, -4.253], [-6.015, -4.01, -2.835], [-6.015, 0.0, -2.835], [-2.005, 0.0, -2.835], [-10.024, -4.01, -2.835], [-8.019, -4.01, -1.418], [-4.01, -4.01, -1.418], [-4.01, 0.0, -1.418], [0.0, 0.0, -1.418], [-8.019, -2.005, 0.0], [-4.01, -2.005, 0.0], [-4.01, 2.005, 0.0], [-8.019, -6.015, 0.0], [-6.015, -6.015, 1.418], [-6.015, -2.005, 1.418], [-2.005, -2.005, 1.418], [-10.024, -6.015, 1.418], [-6.015, -4.01, 2.835], [-6.015, 0.0, 2.835], [-2.005, 0.0, 2.835], [-10.024, -4.01, 2.835], [-8.019, -4.01, 4.253], [-4.01, -4.01, 4.253], [-4.01, 0.0, 4.253], [0.0, 0.0, 4.253], [-8.032, -2.002, 5.668], [-4.0, -2.003, 5.664], [-3.998, 2.003, 5.697], [-8.041, -6.022, 5.671], [-6.01, -1.985, 7.057], [-10.052, -2.016, 7.074], [-2.007, -2.003, 7.1], [-10.01, -6.008, 7.142], [-6.06, -3.995, 8.459], [-5.975, -0.008, 8.522], [-9.98, -3.976, 8.568], [-2.01, -0.023, 8.578], [-8.044, -0.05, 9.745], [-3.98, 3.771, 9.872], [-7.954, -3.896, 10.513], [-4.025, 0.036, 10.549], [-4.269, -2.6, 11.762], [-8.457, -1.453, 11.83], [-3.663, 2.588, 12.037], [-8.834, -6.463, 12.242], [-2.26, -1.503, 13.574], [-5.959, -0.924, 13.49], [-9.893, -3.344, 13.64], [-5.074, -4.068, 14.401], [-3.342, 1.391, 14.709], [-7.934, -5.387, 14.852], [-6.182, 0.662, 15.996], [-0.675, 0.045, 16.204], [-7.464, -2.575, 16.092], [-4.111, -1.321, 16.932], [-9.772, -5.028, 17.409], [-6.374, -5.601, 17.448], [-2.404, 0.416, 18.761], [-7.238, -0.407, 18.749], [-5.0, 1.835, 18.793], [-5.834, -3.012, 18.757], [-8.373, -3.576, 20.155], [-7.812, -7.057, 20.185], [-4.17, -1.296, 20.581], [-2.779, 1.944, 21.418], [-5.316, -4.589, 21.475], [-6.185, 0.724, 21.619], [-8.099, -5.211, 22.634], [-6.733, -2.065, 23.021], [-1.459, -0.681, 22.937]]}, "structure_relaxed_in_r2scan": {"lattice_angstrom": [[-4.01, 4.01, 0.0], [-8.019, -8.019, 0.0], [3.648, 1.011, 37.46]], "species": ["Pb", "Pb", "Pb", "Au", "Au", "Pb", "Pb", "Pb", "Pb", "Ga", "Ga", "As", "As", "As", "As", "Ga", "Ga", "Ga", "Ga", "As", "As", "As", "As", "Ga", "Ga", "Ga", "Ga", "As", "As", "As", "As", "Ga", "Ga", "Ga", "Ga", "As", "As", "As", "As", "Ga", "Ga", "Ga", "Ga", "As", "As", "As", "As", "Ga", "Ga", "Ga", "Ga", "As", "As", "As", "As", "Ga", "Ga", "Ga", "Ga", "As", "As", "As", "As", "Ga", "Ga", "Pb", "Pb", "Au", "Au", "Au", "Pb", "Pb", "Pb", "Pb", "Pb", "Pb", "Au", "Au", "Pb", "Pb", "Pb", "Pb", "Pb", "Au", "Pb", "Pb", "Au", "Pb", "Pb", "Pb", "Pb", "Pb", "Au", "Au", "Pb", "Pb"], "cartesian_positions_angstrom": [[-1.782, -0.446, -13.881], [-7.962, -0.564, -13.415], [-7.451, -4.043, -13.202], [-10.082, -5.349, -12.504], [-3.579, -1.932, -11.984], [-4.439, 0.958, -11.888], [-7.94, -7.155, -11.606], [-6.08, -2.064, -10.444], [-9.396, -1.974, -10.339], [-2.301, 2.003, -9.992], [-2.338, -2.004, -9.845], [-2.016, 0.026, -8.547], [-10.005, -4.055, -8.552], [-6.032, -0.003, -8.508], [-5.991, -4.024, -8.473], [-12.004, -4.005, -7.113], [-8.011, -4.069, -7.097], [-4.027, 0.02, -7.087], [-4.015, -4.012, -7.06], [-8.021, -2.036, -5.676], [-4.006, -1.992, -5.666], [-4.012, 2.019, -5.676], [-8.018, -6.041, -5.661], [-6.015, -6.015, -4.253], [-6.015, -2.005, -4.253], [-6.015, 2.005, -4.253], [-2.005, 2.005, -4.253], [-6.015, -4.01, -2.835], [-6.015, 0.0, -2.835], [-2.005, 0.0, -2.835], [-10.024, -4.01, -2.835], [-8.019, -4.01, -1.418], [-4.01, -4.01, -1.418], [-4.01, 0.0, -1.418], [0.0, 0.0, -1.418], [-8.019, -2.005, 0.0], [-4.01, -2.005, 0.0], [-4.01, 2.005, 0.0], [-8.019, -6.015, 0.0], [-6.015, -6.015, 1.418], [-6.015, -2.005, 1.418], [-2.005, -2.005, 1.418], [-10.024, -6.015, 1.418], [-6.015, -4.01, 2.835], [-6.015, 0.0, 2.835], [-2.005, 0.0, 2.835], [-10.024, -4.01, 2.835], [-8.019, -4.01, 4.253], [-4.01, -4.01, 4.253], [-4.01, 0.0, 4.253], [0.0, 0.0, 4.253], [-8.033, -2.002, 5.661], [-4.001, -2.002, 5.652], [-3.997, 2.004, 5.69], [-8.038, -6.022, 5.662], [-6.012, -1.999, 7.052], [-10.051, -2.013, 7.069], [-2.012, -2.011, 7.095], [-10.006, -6.025, 7.135], [-6.059, -4.004, 8.452], [-5.99, -0.019, 8.495], [-9.963, -3.986, 8.531], [-2.018, -0.029, 8.562], [-8.046, -0.046, 9.758], [-3.962, 3.772, 9.836], [-7.96, -3.94, 10.513], [-4.049, 0.029, 10.53], [-4.151, -2.604, 11.758], [-8.458, -1.464, 11.861], [-3.672, 2.594, 12.011], [-8.876, -6.518, 12.186], [-2.226, -1.522, 13.587], [-5.896, -0.896, 13.485], [-9.831, -3.245, 13.745], [-5.036, -4.006, 14.446], [-3.328, 1.4, 14.702], [-7.959, -5.431, 14.808], [-6.32, 0.602, 16.02], [-0.668, 0.058, 16.227], [-7.473, -2.576, 16.114], [-4.161, -1.309, 16.929], [-9.739, -5.016, 17.363], [-6.393, -5.577, 17.442], [-2.492, 0.4, 18.714], [-7.233, -0.413, 18.796], [-5.07, 1.808, 18.831], [-5.789, -2.992, 18.799], [-8.336, -3.591, 20.188], [-7.88, -7.096, 20.131], [-4.179, -1.283, 20.63], [-2.782, 1.992, 21.406], [-5.375, -4.616, 21.504], [-6.15, 0.791, 21.59], [-8.075, -5.338, 22.665], [-6.722, -1.999, 22.98], [-1.418, -0.581, 22.929]]}}], "notes_on_the_results": {"notes": ["in cells 1 and 3 the two interfaces together are rich in the semiconductor's anions, as the search could choose among a face's endings and add atoms; a real contact with fewer to draw on could have another barrier", "the search could add or remove atoms at the chemical potentials given, as if from a reservoir, and the interface energy includes what that gained; had the two crystals been their only source, with pure elements left over, the same cells would give 0.73 J/m², or less if those elements reacted in turn", "the calculated gap is 0.2 to 0.4 eV narrower than the measured one"]}, "run_times": ["structure search with the learned potential PET-MAD, 5 runs (78 to 126 atoms): 445 to 648 s each on 16 vCPUs (AMD EPYC, Intel Xeon).", "r²SCAN relaxation in our DFT code, 4 runs (78 to 126 atoms): 97 to 210 s each on 16 vCPUs (AMD EPYC, Intel Xeon).", "r²SCAN single point in our DFT code (126 atoms): 337 s on 60 vCPUs (AMD EPYC).", "r²SCAN single point in our DFT code, 2 runs (78 to 96 atoms): 194 to 238 s each on 16 vCPUs (Intel Xeon).", "r²SCAN single point in our DFT code (123 atoms): 116 s on 60 vCPUs (Intel Xeon)."]}